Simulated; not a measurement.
{"formula": "GaTaO4", "space_group": "Pnc2", "property": "phonon spectrum", "method": {"name": "harmonic phonons by finite displacements in r²SCAN", "program": "The DFT code for the forces and phonopy 4.13 for the interpolation, with our own scripts for the force constants and sums", "known_error": "In our tests of r²SCAN on insulators without moments, the highest optical frequency at Γ, without any longitudinal shift, was typically 1.3% from the measured one (91 crystals) and the entropy at 298 K 1.2% (62), with nine in ten within about 6 and 4%, but one soft polar mode was 30% too low."}, "notes": ["The force constants are from frozen waves at 8 distinct wavevectors, on a superlattice that is at least 9 Å across.", "The LO–TO splitting is from Born charges and ε∞ found by perturbation theory with r²SCAN.", "On a superlattice under 10 Å across the displacements may be off by 5% or more, since it has few of the long waves on which they rest.", "The sums over the modes are given whether or not the crystal survives to each temperature, and leave out anharmonicity and thermal expansion.", "An instability between the calculated wavevectors could be missed, as could a weak one to a uniform strain.", "The Debye temperature is that of a Debye spectrum with the same mean frequency, and can lie far from the usual one, which rests on the sound waves.", "The dispersion's lines are in the reciprocal axes of the conventional cell, and run from Γ up to the wave that doubles the primitive cell. A point with * is interpolated, which is least sure for the lowest branches, and can make a real mode imaginary. At ζ = 0 the longitudinal modes have their shift for that direction. On a superlattice under 10 Å across, a low mode with * can be off by half or more, as one was in our test of HfVGe.", "Wavevectors q are in the reciprocal axes of the conventional cell.", "The values leave out spin–orbit coupling.", "The remaining notes are on the crystal's structure and ground state.", "In a wide-gap oxide of Ti, V, Nb, Ta, Mo or W, the gap in r²SCAN is typically 0 to 15% below the measured edge of absorption, by our tests."], "caution": "The crystal's structure or ground state is in some doubt; see the notes after the results.", "values": {"has_imaginary_modes": false, "highest_frequency_cm-1": 869, "optical_frequencies_at_gamma_cm-1": [116, 132, 146, 178, 190, 193, 217, 231, 238, 247, 263, 269, 325, 336, 342, 342, 361, 417, 426, 429, 462, 467, 471, 491, 514, 548, 584, 632, 653, 681, 726, 744, 869], "frequencies_at_zone_boundary_cm-1": {"q = (0, 0, 1/2)": [66, 66, 109, 109, 149, 149, 186, 186, 205, 205, 243, 243, 266, 266, 325, 325, 331, 331, 403, 403, 405, 405, 466, 466, 474, 474, 525, 525, 555, 555, 684, 684, 703, 703, 840, 840], "q = (0, 1/2, 1/2)": [77, 77, 134, 134, 154, 154, 186, 186, 216, 216, 250, 250, 267, 267, 287, 287, 328, 328, 396, 396, 436, 436, 446, 446, 456, 456, 493, 493, 598, 598, 665, 665, 695, 695, 848, 848], "q = (1/2, 1/2, 0)": [78, 78, 116, 116, 151, 151, 182, 182, 232, 232, 261, 261, 271, 271, 292, 292, 335, 335, 344, 344, 398, 398, 454, 454, 476, 476, 528, 528, 562, 562, 642, 642, 737, 737, 839, 839], "q = (1/2, 0, 0)": [78, 79, 112, 117, 117, 162, 179, 192, 196, 219, 241, 260, 262, 269, 290, 303, 304, 338, 364, 379, 406, 413, 424, 431, 500, 501, 524, 526, 583, 598, 657, 665, 708, 752, 780, 868], "q = (1/2, 1/2, 1/2)": [96, 96, 107, 107, 146, 146, 151, 151, 250, 250, 271, 271, 276, 276, 296, 296, 355, 355, 367, 367, 382, 382, 474, 474, 478, 478, 512, 512, 565, 565, 633, 633, 722, 722, 840, 840], "q = (0, 1/2, 0)": [98, 98, 112, 112, 168, 168, 189, 189, 206, 206, 237, 237, 271, 271, 277, 277, 330, 330, 351, 351, 390, 390, 462, 462, 500, 500, 514, 514, 602, 602, 624, 624, 742, 742, 850, 850], "q = (1/2, 0, 1/2)": [102, 102, 119, 119, 164, 164, 192, 192, 209, 209, 251, 251, 264, 264, 286, 286, 350, 350, 383, 383, 407, 407, 464, 464, 488, 488, 509, 509, 601, 601, 628, 628, 739, 739, 834, 834]}, "dispersion_cm-1": {"(ζ, 0, 0)": {"ζ = 0": [0, 0, 0, 131, 132, 146, 178, 190, 194, 217, 238, 239, 247, 269, 309, 325, 342, 342, 356, 366, 417, 426, 462, 467, 468, 471, 491, 514, 584, 632, 653, 681, 705, 744, 780, 869], "ζ = 1/4*": [50, 59, 97, 119, 142, 157, 159, 173, 197, 218, 240, 246, 275, 279, 292, 293, 336, 339, 362, 373, 415, 415, 437, 443, 493, 496, 512, 525, 553, 638, 639, 689, 698, 749, 780, 869], "ζ = 1/2": [78, 79, 112, 117, 117, 162, 179, 192, 196, 219, 241, 260, 262, 269, 290, 303, 304, 338, 364, 379, 406, 413, 424, 431, 500, 501, 524, 526, 583, 598, 657, 665, 708, 752, 780, 868]}, "(0, ζ, 0)": {"ζ = 0": [0, 0, 0, 116, 132, 147, 179, 190, 193, 231, 238, 246, 263, 269, 306, 325, 336, 342, 346, 361, 417, 426, 429, 462, 471, 472, 506, 548, 584, 632, 644, 653, 726, 744, 827, 869], "ζ = 1/4*": [56, 64, 110, 119, 129, 162, 176, 183, 198, 225, 235, 238, 268, 284, 299, 308, 318, 333, 342, 354, 402, 415, 448, 456, 484, 493, 516, 540, 575, 614, 637, 643, 734, 745, 835, 864], "ζ = 1/2": [98, 98, 112, 112, 168, 168, 189, 189, 206, 206, 237, 237, 271, 271, 277, 277, 330, 330, 351, 351, 390, 390, 462, 462, 500, 500, 514, 514, 602, 602, 624, 624, 742, 742, 850, 850]}, "(0, 0, ζ)": {"ζ = 0": [0, 0, 0, 116, 134, 146, 178, 190, 193, 217, 231, 238, 247, 263, 315, 336, 342, 342, 361, 386, 426, 429, 439, 462, 467, 491, 514, 543, 548, 584, 653, 681, 717, 726, 799, 869], "ζ = 1/4*": [42, 43, 88, 110, 132, 149, 179, 190, 205, 224, 226, 245, 254, 262, 320, 333, 335, 339, 370, 387, 421, 443, 447, 451, 466, 485, 520, 540, 545, 573, 663, 687, 706, 719, 813, 861], "ζ = 1/2": [66, 66, 109, 109, 149, 149, 186, 186, 205, 205, 243, 243, 266, 266, 325, 325, 331, 331, 403, 403, 405, 405, 466, 466, 474, 474, 525, 525, 555, 555, 684, 684, 703, 703, 840, 840]}}, "density_of_states": {"bin_width_cm-1": 50, "percent_of_modes": [0, 5, 9, 8, 9, 11, 8, 7, 7, 9, 6, 4, 5, 3, 5, 1, 3, 2]}, "mean_frequency_cm-1": 385, "mean_frequency_by_element_cm-1": {"Ga": 220, "Ta": 182, "O": 476}, "debye_temperature_of_the_mean_frequency_K": 738, "widest_gap_cm-1": 0, "zero_point_energy_meV_per_atom": 71.5, "vibrational_free_energy_meV_per_atom": {"50 K": 71, "100 K": 70, "200 K": 62, "298 K": 47, "600 K": -33, "1000 K": -195}, "vibrational_entropy_J_per_K_mol_atoms": {"50 K": 1.0, "100 K": 4.0, "200 K": 11.3, "298 K": 17.8, "600 K": 32.5, "1000 K": 44.6}, "isochoric_heat_capacity_J_per_K_mol_atoms": {"50 K": 2.3, "100 K": 6.9, "200 K": 14.3, "298 K": 18.5, "600 K": 22.9, "1000 K": 24.1}, "isochoric_specific_heat_at_298_K_J_per_g_K": 0.352, "mean_on_site_force_constant_N_per_m": {"Ga": 239, "Ta": 540, "O": 246}, "rms_displacement_along_one_axis_at_298_K_Å": {"Ga": 0.066, "Ta": 0.056, "O": 0.071}, "rms_displacement_along_one_axis_at_0_K_Å": {"Ga": 0.037, "Ta": 0.027, "O": 0.052}, "rms_displacement_by_axis_at_298_K_Å": {"Ga": {"a": 0.058, "b": 0.068, "c": 0.072}, "Ta": {"a": 0.056, "b": 0.054, "c": 0.057}, "O": {"a": 0.069, "b": 0.072, "c": 0.073}}}, "structure": {"cell": {"a": 4.935, "b": 4.637, "c": 5.575}, "sites": [["Ga", "2a", 0, 0, 0], ["Ta", "2b", 0.5, 0, 0.3548], ["O", "4c", 0.1776, 0.2294, 0.2796], ["O", "4c", 0.3289, 0.7246, 0.5561]], "relaxed_in": "r²SCAN", "starting_structure": "a calculated one from the Materials Project"}, "ground_state": {"method": "r²SCAN", "program": "dft", "energy_above_hull_meV_per_atom": 27, "magnetic_order": "none"}, "notes_on_the_results": {"notes": ["The optical frequencies at Γ are without the shift of the longitudinal modes, which takes none above the highest.", "The zone's boundary is listed only where a wave doubles the cell. The softest mode there has 62% of its kinetic energy on Ta, 26% on Ga and 12% on O.", "The spectrum has no gap wider than 6 cm⁻¹.", "The remaining notes are on the crystal's structure and ground state.", "The crystal lies 27 meV per atom above another structure of this formula, one built by analogy with a form of InTaO₄, in space group P2/c."]}, "run_times": {"this_property": ["r²SCAN single point, 86 runs: from 11 s (12 atoms, 96 k-points) to 35 s (24 atoms, 48 k-points) on 4 vCPUs (AMD EPYC), summing to 36 min.", "r²SCAN DFPT permittivity and Born charges with their ground state (12 atoms, 72 k-points, further k-points of its own for the field's response): 13 s on 4 vCPUs (Intel Xeon 6975P-C).", "phonopy, phonon spectrum and thermal properties from given force constants (12 atoms): 5 s on 4 vCPUs (Intel Xeon).", "phonopy, phonon density of states from given force constants (12 atoms): 2 s on 4 vCPUs (Intel Xeon).", "phonopy, phonon dispersion from given force constants (12 atoms): 1 s on 4 vCPUs (Intel Xeon).", "Together these used 2.4 vCPU-hours."]}}